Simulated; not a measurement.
{"material": "amorphous Si₇₄B₁₇Ge₉ oxide", "family": "silicate glasses and oxynitrides", "design": {"base": "Si", "second": "B", "second_percent": 17, "third": "Ge", "third_percent": 9, "fourth": null, "fourth_percent": 0, "nitrogen": 0}, "nominal_atomic_percent": {"B": 5.83, "Ge": 3.09, "O": 65.69, "Si": 25.39}, "method": "One cell of this glass, which learned potentials quenched from the melt and DFT then relaxed. One cell's values scatter about the glass's. Springs kept the hot anions from pairing. So fast a quench leaves more disorder than a real glass has, and the composition may really crystallise or unmix. VASP then calculated the cells in r²SCAN+rVV10 at one k-point, without spin. A cell counts as relaxed if no force is over 0.15 eV/Å. A learned potential proposes how the ions follow a strain or a field, and directions in which it slides are pinned. That can leave one cell's modulus a fifth too high. The moduli are Voigt's averages, an upper bound. Neighbours are counted within 1.32 times the cation's usual distance to its three nearest anions, and their means are over the cations. The mean bond length averages each kind of bond's median. The formation energy is from the elements' crystals and molecules, whose runs had their own cutoff and k-meshes, with no correction. The electrons' responses are plain r²SCAN's. The spectrum is of independent electrons on a finer mesh, with the empty bands raised by HSE06's shift. Tauc's line is fitted where α is 30,000 to 200,000 per cm, and no gap is given where it ends well below the cells' lowest transitions. The index is at 633 nm, from ε∞ in a finite field, with that spectrum's dispersion.", "check_against_measurements": {"summary": "Against measurements on dense films and bulk glasses of oxides and oxynitrides, this method's mean error, and its root-mean-square error in a change, were: density 1% low and 5% (45 cases); Young's modulus 18% low and 21% (29 cases); index 1% high and 3% (34 cases); dielectric constant κ 3% low and 37% (76 cases); Tauc gap 13% low and 23% (31 cases, and 1 with no value). Over amorphous materials of all sorts, they were 1% high and 2% for 50 bond lengths, and 1% high and 13% for 53 coordination numbers. No formation energy or thermal conductivity was compared.", "properties": {"density": {"bar": "met", "least_change_taken_as_resolved": "12%"}, "Young's modulus": {"bar": "missed, with an error in a change of 21% (23% among films), against a bar of 11% and 64% for predicting no change", "least_change_taken_as_resolved": "26%"}, "refractive index": {"bar": "missed, with an error in a change of 4.1% among films, against a bar of 3.5% and 19% for predicting no change", "least_change_taken_as_resolved": "7%"}, "dielectric constant κ": {"bar": "missed, with an error in a change of 37% (45% among films), against a bar of 15% and 90% for predicting no change", "least_change_taken_as_resolved": "57%"}, "Tauc gap": {"bar": "missed, with an error in a change of 23%, against a bar of 9% and 39% for predicting no change", "least_change_taken_as_resolved": "26%"}, "mean bond length": {"bar": "missed, with an error in a change of 2.7% among films, against a bar of 2% and 22% for predicting no change", "least_change_taken_as_resolved": "4%"}, "mean coordination number": {"bar": "missed, with an error in a change of 13% (15% among films), against a bar of 10% and 69% for predicting no change", "least_change_taken_as_resolved": "17%"}}}, "atoms_in_the_cell": {"B": 6, "Ge": 3, "O": 67, "Si": 26}, "density_g_per_cm3": 2.366, "youngs_modulus_gpa": 51.466, "mean_coordination": 3.8, "mean_bond_length_angstrom": 1.594, "formation_energy_ev_per_atom": -2.799, "static_dielectric_constant": 3.988, "refractive_index": 1.491, "bulk_modulus_gpa": 27.882, "shear_modulus_gpa": 21.581, "electronic_dielectric_constant": 2.199, "hse06_gap_between_levels_at_gamma_ev": 5.952, "failures": [], "structure_from_the_learned_potential": {"cubic_cell_side_angstrom": 11.397, "positions_angstrom": {"B": [[4.528, 6.93, 1.664], [3.781, 3.381, 10.053], [4.167, 8.807, 0.081], [9.634, 10.259, 2.707], [7.488, 5.202, 1.162], [4.808, 10.735, 10.05]], "Ge": [[11.346, 10.388, 7.024], [8.998, 1.429, 7.509], [4.633, 0.543, 1.128]], "O": [[4.444, 5.775, 7.466], [3.874, 5.742, 1.505], [8.6, 5.041, 5.38], [10.868, 1.202, 4.621], [1.888, 5.654, 3.259], [8.196, 5.504, 2.303], [4.339, 3.396, 6.276], [10.432, 9.609, 3.616], [2.43, 3.238, 10.058], [2.087, 1.543, 4.357], [9.098, 2.267, 9.035], [9.186, 0.14, 2.932], [7.777, 5.815, 11.382], [7.895, 7.238, 6.872], [7.74, 0.218, 9.993], [9.159, 7.493, 4.604], [9.537, 5.892, 9.409], [0.813, 9.558, 8.286], [2.737, 7.856, 7.514], [4.504, 2.473, 3.853], [0.58, 5.146, 10.152], [3.243, 1.043, 2.05], [6.916, 2.736, 10.444], [9.338, 9.631, 1.528], [4.211, 11.293, 4.227], [4.169, 7.349, 5.383], [6.668, 3.319, 5.094], [4.786, 7.712, 0.576], [7.525, 9.529, 8.259], [0.299, 6.936, 8.219], [5.423, 11.072, 8.883], [8.837, 2.72, 3.787], [10.226, 7.037, 1.554], [9.068, 1.938, 0.245], [10.539, 9.116, 6.166], [0.163, 8.958, 0.316], [2.246, 4.403, 7.523], [0.348, 7.434, 4.478], [0.746, 4.981, 5.478], [9.165, 8.07, 10.832], [7.192, 7.178, 9.324], [4.753, 5.024, 4.242], [0.804, 2.495, 6.446], [1.721, 4.329, 0.975], [10.678, 5.247, 3.37], [10.243, 0.208, 7.593], [4.926, 7.352, 2.889], [2.914, 9.212, 0.531], [5.305, 10.525, 1.97], [4.263, 0.324, 10.844], [6.667, 6.663, 4.678], [4.464, 3.348, 11.225], [6.523, 4.251, 1.241], [5.427, 8.141, 7.57], [4.42, 3.591, 8.873], [1.925, 7.919, 9.986], [10.781, 2.095, 2.172], [10.064, 4.366, 0.984], [1.154, 11.26, 6.108], [7.444, 0.62, 7.414], [4.81, 9.436, 10.448], [11.044, 4.438, 7.798], [1.627, 6.966, 1.034], [6.408, 9.599, 4.375], [9.017, 2.664, 6.321], [5.908, 1.721, 1.258], [0.137, 2.682, 11.093]], "Si": [[1.436, 8.066, 8.459], [10.47, 8.42, 4.712], [10.345, 2.773, 0.779], [5.099, 3.576, 4.861], [2.274, 5.649, 1.695], [5.97, 3.049, 0.318], [5.377, 10.38, 3.584], [0.881, 1.286, 5.386], [10.069, 8.425, 0.725], [1.623, 8.288, 0.127], [11.044, 5.614, 8.91], [6.992, 8.026, 7.964], [5.124, 6.597, 4.314], [1.22, 3.862, 10.904], [8.083, 6.592, 5.4], [3.481, 1.255, 3.647], [8.205, 1.763, 10.287], [8.271, 3.466, 5.133], [0.851, 4.066, 6.789], [9.807, 5.56, 2.062], [4.167, 7.304, 7.006], [8.434, 6.741, 10.236], [7.027, 11.017, 8.627], [9.885, 1.536, 3.395], [3.849, 4.278, 7.526], [0.561, 5.857, 4.158]]}}, "structure_relaxed_by_dft": {"cubic_cell_side_angstrom": 11.352, "positions_angstrom": {"B": [[4.512, 6.904, 1.621], [3.761, 3.38, 10.028], [4.143, 8.781, 0.032], [9.588, 10.218, 2.696], [7.432, 5.202, 1.206], [4.775, 10.711, 9.943]], "Ge": [[11.298, 10.34, 7.037], [8.988, 1.449, 7.494], [4.626, 0.524, 1.083]], "O": [[4.467, 5.76, 7.408], [3.859, 5.712, 1.472], [8.576, 5.047, 5.36], [10.842, 1.183, 4.636], [1.923, 5.629, 3.297], [8.159, 5.494, 2.34], [4.317, 3.374, 6.246], [10.424, 9.569, 3.576], [2.406, 3.264, 10.026], [2.113, 1.459, 4.339], [9.052, 2.287, 9.021], [9.14, 0.14, 2.946], [7.702, 5.82, 0.027], [7.874, 7.232, 6.845], [7.657, 0.249, 9.943], [9.123, 7.483, 4.559], [9.446, 5.831, 9.382], [0.789, 9.485, 8.297], [2.703, 7.792, 7.487], [4.502, 2.448, 3.819], [0.532, 5.144, 10.162], [3.237, 1.011, 2.013], [6.899, 2.787, 10.441], [9.27, 9.591, 1.519], [4.289, 11.215, 4.144], [4.125, 7.334, 5.335], [6.651, 3.313, 5.082], [4.759, 7.685, 0.53], [7.501, 9.506, 8.235], [0.255, 6.88, 8.187], [5.38, 11.051, 8.769], [8.824, 2.721, 3.779], [10.17, 7.004, 1.518], [9.021, 1.891, 0.272], [10.465, 9.106, 6.148], [0.146, 8.927, 0.3], [2.25, 4.425, 7.51], [0.366, 7.415, 4.497], [0.712, 4.948, 5.486], [9.106, 8.041, 10.759], [7.113, 7.143, 9.282], [4.735, 5.001, 4.207], [0.867, 2.465, 6.436], [1.68, 4.317, 1.008], [10.666, 5.241, 3.35], [10.232, 0.23, 7.626], [4.905, 7.331, 2.849], [2.894, 9.196, 0.496], [5.313, 10.432, 1.866], [4.262, 0.353, 10.749], [6.627, 6.657, 4.667], [4.426, 3.321, 11.212], [6.459, 4.257, 1.295], [5.395, 8.144, 7.508], [4.413, 3.59, 8.852], [1.905, 7.813, 9.967], [10.767, 2.069, 2.182], [9.986, 4.324, 0.995], [1.169, 11.178, 6.115], [7.44, 0.633, 7.347], [4.766, 9.409, 10.341], [11.003, 4.361, 7.814], [1.621, 6.965, 1.098], [6.534, 9.57, 4.247], [9.017, 2.687, 6.309], [5.904, 1.698, 1.261], [0.125, 2.655, 11.053]], "Si": [[1.41, 7.991, 8.443], [10.436, 8.405, 4.693], [10.296, 2.735, 0.794], [5.081, 3.554, 4.831], [2.267, 5.626, 1.721], [5.935, 3.054, 0.357], [5.455, 10.312, 3.481], [0.913, 1.247, 5.383], [10.004, 8.398, 0.702], [1.605, 8.251, 0.139], [10.959, 5.564, 8.897], [6.954, 8.011, 7.929], [5.092, 6.576, 4.278], [1.191, 3.853, 10.886], [8.051, 6.593, 5.369], [3.503, 1.21, 3.61], [8.154, 1.776, 10.266], [8.253, 3.472, 5.118], [0.861, 4.034, 6.792], [9.765, 5.538, 2.06], [4.144, 7.284, 6.959], [8.353, 6.706, 10.201], [6.988, 10.999, 8.558], [9.861, 1.522, 3.406], [3.852, 4.271, 7.497], [0.576, 5.838, 4.17]]}}, "run_times": ["melt and quench on the learned potential PET-MAD-S 1.6 (with VASP's single points, to correct its pressure), 6 runs (99 to 102 atoms): 6,474 to 9,592 s each on 4 vCPUs (AMD EPYC).", "r²SCAN+rVV10 relaxation in VASP, 6 runs (99 to 102 atoms): 583 to 1,943 s each on 16 vCPUs (AMD EPYC).", "r²SCAN response to a field in VASP, 4 runs (99 to 102 atoms): 1,254 to 2,352 s each on 16 vCPUs (AMD EPYC, Intel Xeon).", "r²SCAN+rVV10 force constants in VASP, 4 runs (99 to 102 atoms): 977 to 1,441 s each on 16 vCPUs (AMD EPYC).", "r²SCAN+rVV10 elastic constants in VASP, 6 runs (99 to 102 atoms): 1,922 to 2,957 s each on 16 vCPUs (AMD EPYC).", "HSE06 levels in VASP, 4 runs (99 to 102 atoms): 161 to 181 s each on 16 vCPUs (AMD EPYC, Intel Xeon).", "r²SCAN optical spectrum in VASP, 4 runs (99 to 102 atoms): 696 to 1,781 s each on 16 vCPUs (AMD EPYC).", "r²SCAN response to a field in VASP (again, by damped steps, as the Born charges had missed their sum rule), 3 runs (99 to 102 atoms): 2,292 to 2,994 s each on 16 vCPUs (AMD EPYC)."]}